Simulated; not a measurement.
{"material": "ZrO2 with C on 6.25% of the cation sites, stress-free", "wanted": "its permittivity, stiffness and piezoelectric constants", "series": ["ZrO2 with 2 X on cation sites, in a cell of 32 formula units, stress-free: the element X changes", "Fluorite oxides with 2 C on cation sites, in a cell of 32 formula units, stress-free: the host changes", "ZrO2 with n C on cation sites, in a cell of 32 formula units, stress-free: the number n changes"], "method": "Plane-wave PAW DFT in our DFT code, at 0 K, in a neutral periodic cell of 32 formula units, Zr30C2O64, with a smooth cutoff centred at 570 eV (510 in HSE06). Structures were searched with the learned potential PET-MAD, and relaxed on the forces of r²SCAN+rVV10. The cations are in one fixed quasi-random arrangement. The search for the tetragonal phase leans against forms in which Hf and Zr lose their eighth bond, so such a form can lie lower. The cell's edges are relaxed and its angles held, but for the monoclinic one. Values in r²SCAN, PBEsol, LDA and HSE06 are each relaxed again in that functional, on its own lattice. Gaps are between the last filled and the first empty level on four k-points that include Γ, after a search for lower electronic states. Optical permittivities and Born charges are by perturbation theory, on k-points that our DFT code refines. The ions' harmonic response, the stiffness and the Berry phases are by finite differences on the k-point (¼, ¼, ¼), and in HSE06 on those four points.", "definitions": "Permittivities are relative and at fixed strain, stiffnesses are at fixed field, and piezoelectric constants are the proper ones. All are those of one domain, with no part from moving walls, hopping defects or a change of phase. Axes 1, 2 and 3 are x, y and z, which lie along or near each cell's a, b and c. In the polar phase a is the long axis, and c points along the polarisation as counted from the fluorite structure. The tetragonal phase has a cell like the fluorite's, and its fourfold axis is that of its largest shift, which is usually a. d33f is along c, with the plane across it clamped. A mean is a third of the trace. The effective polar frequency is that at which one vibration with all the Born charges' strength would give the ions' part of the permittivity. The shifts are means along axis 3, for a field or a strain along it, and linearity is tested only there. Coordinations are Hoppe's effective ones.", "known_errors": ["Mean errors of r²SCAN+rVV10 against measurements at room temperature, with marks that were set beforehand: monoclinic and polar fluorites' static permittivity, 17% on 4 values (mark 25%); bulk yttria-stabilised zirconia's static permittivity, 21% on 4 values (mark 20%) and 44% on 1 change with doping, which misses; doped tetragonal and cubic films' static permittivity, 41% on 6 values (mark 25%), which misses; yttria-stabilised zirconia's optical permittivity, 9% on 1 value (mark 10%).", "For HfO2 and its alloys alone, the sizes were off by these amounts: static permittivity −31 to +145% (8 values).", "For ZrO2 and its alloys alone, the sizes were off by these amounts: static permittivity −11 to +27% (6 values); optical permittivity +9% (1 value).", "Laboratories differ by up to about half on these permittivities. Stiffnesses, piezoelectric constants, strained films and uncompensated vacancies weren't checked against measurements.", "Against denser k-meshes, in one or two doped cells, the semilocal permittivities, stiffnesses and e33 moved by 0.2% at most, and the shears' e by under 2%, but the one k-point splits tetragonal HfO2's two equal principal values by up to 6%.", "In 16 polar cells VASP, along our DFT code's patterns of shifts, differed on average by 2.9% in the ions' part of ε33, 3.7% in e33 and 0.6% in C33.", "In 3 doped hafnias, the standard deviation between two or three quasi-random arrangements was 0 to 2% in the monoclinic phase's mean static permittivity, 1 to 5% in the polar one's, 18 to 39% in the tetragonal one's and 7 to 43% in e33.", "In 5 doped zirconias, the standard deviation between two or three quasi-random arrangements was 0 to 1% in the monoclinic phase's mean static permittivity, 1 to 10% in the polar one's, 2 to 7% in the tetragonal one's and 3 to 32% in e33."], "doubts": ["Some of these results are doubtful; see the notes after them."], "phases": {"polar orthorhombic (Pca2₁)": {"mean_static_permittivity": {"r²SCAN+rVV10": 23.6, "r²SCAN": 24.4, "PBEsol": 24.8, "LDA": 23.2, "HSE06": 23.6}, "static_permittivity_11_22_33": {"r²SCAN+rVV10": [20.5, 23.9, 26.5], "r²SCAN": [21.1, 24.8, 27.4], "PBEsol": [21.7, 25.5, 27.2], "LDA": [20.4, 23.8, 25.6], "HSE06": [20.4, 23.9, 26.4]}, "mean_optical_permittivity": {"r²SCAN+rVV10": 4.89, "r²SCAN": 4.87, "PBEsol": 5.33, "LDA": 5.32, "HSE06": 4.53}, "e33_C_per_m2": {"r²SCAN+rVV10": -0.86, "r²SCAN": -0.75, "PBEsol": -0.8, "LDA": -0.95, "HSE06": -0.71}, "e31_C_per_m2": {"r²SCAN+rVV10": -1.24, "r²SCAN": -1.54, "PBEsol": -1.2, "LDA": -0.79, "HSE06": -1.66}, "e32_C_per_m2": {"r²SCAN+rVV10": -1.32, "r²SCAN": -1.37, "PBEsol": -1.25, "LDA": -1.14, "HSE06": -1.35}, "e15_C_per_m2": {"r²SCAN+rVV10": -0.18, "r²SCAN": -0.24, "PBEsol": -0.19, "LDA": -0.09, "HSE06": -0.28}, "e24_C_per_m2": {"r²SCAN+rVV10": 0.57, "r²SCAN": 0.56, "PBEsol": 0.6, "LDA": 0.63, "HSE06": 0.47}, "d33_pm_per_V": {"r²SCAN+rVV10": -0.8, "r²SCAN": -0.2, "PBEsol": -0.6, "LDA": -1.5, "HSE06": 0.0}, "d31_pm_per_V": {"r²SCAN+rVV10": -2.5, "r²SCAN": -3.9, "PBEsol": -2.5, "LDA": -0.8, "HSE06": -4.6}, "d32_pm_per_V": {"r²SCAN+rVV10": -2.6, "r²SCAN": -2.6, "PBEsol": -2.5, "LDA": -2.3, "HSE06": -2.4}, "d15_pm_per_V": {"r²SCAN+rVV10": -2.5, "r²SCAN": -3.6, "PBEsol": -2.8, "LDA": -1.2, "HSE06": -4.3}, "d24_pm_per_V": {"r²SCAN+rVV10": 7.7, "r²SCAN": 7.6, "PBEsol": 8.7, "LDA": 8.6, "HSE06": 6.2}, "d33f_pm_per_V": {"r²SCAN+rVV10": -2.38, "r²SCAN": -2.1, "PBEsol": -2.28, "LDA": -2.59, "HSE06": -1.95}, "C11_C22_C33_GPa": {"r²SCAN+rVV10": [338, 353, 365], "r²SCAN": [316, 349, 362], "PBEsol": [327, 340, 352], "LDA": [361, 359, 370], "HSE06": [310, 359, 371]}, "C23_C13_C12_GPa": {"r²SCAN+rVV10": [123, 111, 128], "r²SCAN": [120, 102, 117], "PBEsol": [121, 110, 125], "LDA": [130, 127, 143], "HSE06": [121, 97, 113]}, "C44_C55_C66_GPa": {"r²SCAN+rVV10": [74, 72, 102], "r²SCAN": [72, 67, 98], "PBEsol": [69, 69, 97], "LDA": [73, 75, 105], "HSE06": [75, 65, 98]}, "Hill_bulk_and_shear_moduli_GPa": {"r²SCAN+rVV10": [198, 94], "r²SCAN": [189, 91], "PBEsol": [192, 89], "LDA": [210, 95], "HSE06": [188, 92]}, "gap_eV": {"r²SCAN+rVV10": 4.14, "r²SCAN": 4.16, "PBEsol": 3.61, "LDA": 3.58, "HSE06": 5.33}, "lattice_constants_A": {"r²SCAN+rVV10": [5.265, 5.072, 5.082], "r²SCAN": [5.282, 5.084, 5.096], "PBEsol": [5.251, 5.063, 5.071], "LDA": [5.205, 5.026, 5.032], "HSE06": [5.266, 5.071, 5.081]}, "what_explains_them_in_r²SCAN+rVV10": {"volume_per_cation_site_A3": 33.92, "density_g_per_cm3": 5.79, "by_element": {"C": {"coordination": 3.0, "bond_A": 1.289, "bader_charge_e": 2.36, "mean_born_charge_e": 2.56, "shift_against_O_pm_per_MV_per_cm": -0.45, "shift_against_O_pm_per_percent_of_strain": -0.04}, "Zr": {"coordination": 6.6, "bond_A": 2.141, "bader_charge_e": 2.69, "mean_born_charge_e": 5.33, "shift_against_O_pm_per_MV_per_cm": 0.96, "shift_against_O_pm_per_percent_of_strain": -0.76}, "O": {"coordination": 3.1, "bond_A": 2.056, "bader_charge_e": -1.33, "mean_born_charge_e": -2.58}}, "largest_shear_stress_that_the_held_shape_leaves_GPa": 0.7, "anions'_mean_polar_shift_A": 0.26, "effective_polar_frequency_per_cm": 313, "ions'_part_of_the_permittivity_33": {"linear": 21.7, "between fields of ±1 MV/cm": 21.7}, "with_the_ions_clamped": {"e33_C_per_m2": 0.57, "C33_GPa": 442}, "ions'_part_of_e33_C_per_m2": {"linear": -1.44, "between strains of ±0.5%": -1.44}}}, "tetragonal (P4₂/nmc)": {"mean_static_permittivity": {"r²SCAN+rVV10": 30.2, "r²SCAN": 30.1, "PBEsol": 30.1, "LDA": 29.1, "HSE06": 28.4}, "static_permittivity's_principal_values": {"r²SCAN+rVV10": [23.2, 32.0, 35.4], "r²SCAN": [23.2, 32.0, 35.2], "PBEsol": [24.0, 31.8, 34.4], "LDA": [23.6, 30.6, 33.0], "HSE06": [22.4, 30.7, 32.0]}, "mean_optical_permittivity": {"r²SCAN+rVV10": 4.91, "r²SCAN": 4.88, "PBEsol": 5.34, "LDA": 5.34, "HSE06": 4.55}, "Hill_bulk_and_shear_moduli_GPa": {"r²SCAN+rVV10": [179, 59]}, "gap_eV": {"r²SCAN+rVV10": 4.38, "r²SCAN": 4.4, "PBEsol": 3.88, "LDA": 3.88, "HSE06": 5.64}, "lattice_constants_A": {"r²SCAN+rVV10": [5.197, 5.097, 5.101], "r²SCAN": [5.217, 5.111, 5.115], "PBEsol": [5.18, 5.091, 5.095], "LDA": [5.127, 5.05, 5.053], "HSE06": [5.199, 5.099, 5.103]}, "share_of_Hf_and_Zr_with_eight_bonds_of_those_that_vacancies_allow": {"r²SCAN+rVV10": 0.4, "r²SCAN": 0.33, "PBEsol": 0.37, "LDA": 0.43, "HSE06": 0.3}, "what_explains_them_in_r²SCAN+rVV10": {"volume_per_cation_site_A3": 33.78, "density_g_per_cm3": 5.814, "by_element": {"C": {"coordination": 3.0, "bond_A": 1.292, "bader_charge_e": 2.35, "mean_born_charge_e": 2.61, "shift_against_O_pm_per_MV_per_cm": -0.37}, "Zr": {"coordination": 6.4, "bond_A": 2.138, "bader_charge_e": 2.69, "mean_born_charge_e": 5.37, "shift_against_O_pm_per_MV_per_cm": 1.18}, "O": {"coordination": 3.1, "bond_A": 2.059, "bader_charge_e": -1.34, "mean_born_charge_e": -2.6}}, "largest_shear_stress_that_the_held_shape_leaves_GPa": 0.4, "anions'_mean_tetragonal_shift_along_a_b_c_A": [0.29, 0.01, 0.1], "effective_polar_frequency_per_cm": 271, "ions'_part_of_the_permittivity_33": {"linear": 27.3, "between fields of ±1 MV/cm": 27.4}}}, "monoclinic (P2₁/c)": {"mean_static_permittivity": {"r²SCAN+rVV10": 18.4, "r²SCAN": 18.9, "PBEsol": 19.3, "LDA": 18.1, "HSE06": 18.2}, "static_permittivity's_principal_values": {"r²SCAN+rVV10": [16.1, 19.2, 19.9], "r²SCAN": [16.5, 19.7, 20.4], "PBEsol": [16.9, 20.2, 20.9], "LDA": [15.9, 18.9, 19.6], "HSE06": [16.1, 18.9, 19.6]}, "mean_optical_permittivity": {"r²SCAN+rVV10": 4.7, "r²SCAN": 4.68, "PBEsol": 5.1, "LDA": 5.1, "HSE06": 4.36}, "Hill_bulk_and_shear_moduli_GPa": {"r²SCAN+rVV10": [198, 87]}, "gap_eV": {"r²SCAN+rVV10": 4.27, "r²SCAN": 4.29, "PBEsol": 3.75, "LDA": 3.73, "HSE06": 5.46}, "lattice_constants_A": {"r²SCAN+rVV10": [5.328, 5.166, 5.179], "r²SCAN": [5.343, 5.182, 5.188], "PBEsol": [5.316, 5.16, 5.171], "LDA": [5.274, 5.12, 5.132], "HSE06": [5.328, 5.176, 5.17]}, "what_explains_them_in_r²SCAN+rVV10": {"angles_deg": [90.0, 90.0, 99.3], "volume_per_cation_site_A3": 35.17, "density_g_per_cm3": 5.585, "by_element": {"C": {"coordination": 3.0, "bond_A": 1.284, "bader_charge_e": 2.39, "mean_born_charge_e": 2.68, "shift_against_O_pm_per_MV_per_cm": -0.1}, "Zr": {"coordination": 6.6, "bond_A": 2.138, "bader_charge_e": 2.68, "mean_born_charge_e": 5.26, "shift_against_O_pm_per_MV_per_cm": 0.58}, "O": {"coordination": 3.1, "bond_A": 2.055, "bader_charge_e": -1.33, "mean_born_charge_e": -2.55}}, "largest_shear_stress_that_the_held_shape_leaves_GPa": 0.2, "effective_polar_frequency_per_cm": 359, "ions'_part_of_the_permittivity_33": {"linear": 14.5, "between fields of ±1 MV/cm": 14.5}}}}, "changes": {"from": "ZrO2, stress-free", "the polar phase's mean static permittivity": {"r²SCAN+rVV10": -1.4, "r²SCAN": -1.4, "PBEsol": -1.6, "LDA": -1.3, "HSE06": -1.2, "methods_agree_on_the_sign": "yes"}, "the polar phase's e33, in C/m²": {"r²SCAN+rVV10": 0.8, "r²SCAN": 0.73, "PBEsol": 0.76, "LDA": 0.83, "HSE06": 0.7, "methods_agree_on_the_sign": "yes"}, "the polar phase's d33 with its plane clamped, in pm/V": {"r²SCAN+rVV10": 2.05, "r²SCAN": 1.8, "PBEsol": 2.01, "LDA": 2.17, "HSE06": 1.61, "methods_agree_on_the_sign": "yes"}, "the tetragonal phase's mean static permittivity": {"r²SCAN+rVV10": -18.5, "r²SCAN": -26.7, "PBEsol": -21.4, "LDA": -11.1, "HSE06": -23.9, "methods_agree_on_the_sign": "yes"}, "the monoclinic phase's mean static permittivity": {"r²SCAN+rVV10": -1.4, "r²SCAN": -1.2, "PBEsol": -1.3, "LDA": -1.4, "HSE06": -1.0, "methods_agree_on_the_sign": "yes"}}, "r²SCAN+rVV10_structure_of_the_polar_phase": {"cell_A": [[10.529, 0.0, 0.0], [0.0, 10.143, 0.0], [0.0, 0.0, 10.163]], "fractional_positions": {"C": "0.9440 0.0977 0.9879; 0.8065 0.5995 0.7417", "Zr": "0.9844 0.9860 0.5013; 0.0257 0.7696 0.7575; 0.0143 0.7527 0.2446; 0.9802 0.4714 0.0028; 0.9900 0.4852 0.5039; 0.0127 0.2608 0.7445; 0.0105 0.2522 0.2600; 0.7648 0.9752 0.7558; 0.7652 0.9816 0.2508; 0.7447 0.7531 0.0085; 0.7315 0.7557 0.4950; 0.7646 0.4833 0.2529; 0.7243 0.2662 0.9887; 0.7364 0.2572 0.5121; 0.4885 0.9816 0.9986; 0.4832 0.9850 0.4988; 0.5107 0.7478 0.7435; 0.5130 0.7473 0.2480; 0.4831 0.4837 0.0039; 0.4869 0.4796 0.5035; 0.5164 0.2526 0.7463; 0.5195 0.2483 0.2523; 0.2665 0.9842 0.7566; 0.2639 0.9798 0.2494; 0.2328 0.7532 0.0008; 0.2313 0.7480 0.4995; 0.2642 0.4860 0.7508; 0.2654 0.4808 0.2485; 0.2381 0.2472 0.9915; 0.2365 0.2476 0.5003", "O": "0.8633 0.8353 0.8676; 0.8866 0.8524 0.6248; 0.8609 0.8586 0.3804; 0.8708 0.8345 0.1370; 0.9130 0.5815 0.8042; 0.8117 0.5954 0.6142; 0.9214 0.5934 0.3416; 0.8172 0.5751 0.0700; 0.8794 0.3302 0.8841; 0.8919 0.3523 0.6175; 0.8664 0.3515 0.3770; 0.8807 0.3451 0.1318; 0.9424 0.0823 0.8618; 0.8281 0.0931 0.5965; 0.9304 0.0843 0.3216; 0.8367 0.0829 0.0505; 0.6174 0.8698 0.8735; 0.6373 0.8845 0.6246; 0.6152 0.8849 0.3734; 0.6354 0.8899 0.1228; 0.7067 0.6337 0.8026; 0.5652 0.6551 0.5629; 0.6813 0.6519 0.3222; 0.5705 0.6523 0.0669; 0.6013 0.3739 0.8822; 0.6247 0.3810 0.6211; 0.6189 0.3865 0.3747; 0.6304 0.3898 0.1275; 0.6820 0.1427 0.8267; 0.5722 0.1437 0.5735; 0.6863 0.1498 0.3267; 0.5774 0.1452 0.0788; 0.3711 0.8440 0.8748; 0.3841 0.8489 0.6257; 0.3641 0.8442 0.3737; 0.3898 0.8506 0.1231; 0.4378 0.5819 0.8198; 0.3192 0.5844 0.5741; 0.4327 0.5792 0.3161; 0.3155 0.5805 0.0722; 0.3602 0.3514 0.8746; 0.3801 0.3454 0.6251; 0.3667 0.3475 0.3749; 0.3844 0.3426 0.1238; 0.4332 0.0834 0.8243; 0.3177 0.0810 0.5684; 0.4329 0.0817 0.3210; 0.3121 0.0800 0.0665; 0.1308 0.8874 0.8744; 0.1337 0.8900 0.6258; 0.1126 0.8837 0.3778; 0.1457 0.8674 0.1366; 0.1741 0.6466 0.8260; 0.0669 0.6526 0.5799; 0.1786 0.6422 0.3282; 0.0643 0.6404 0.0737; 0.1142 0.3913 0.8714; 0.1363 0.3862 0.6249; 0.1146 0.3855 0.3766; 0.1302 0.3687 0.1226; 0.1838 0.1581 0.8124; 0.0692 0.1528 0.5674; 0.1800 0.1505 0.3137; 0.0411 0.1387 0.0506"}}, "notes_on_the_results": {"doubts": ["In every method the tetragonal cell has distorted with the cell's own period, and only 30 to 43% of the Hf and Zr that could have eight bonds keep them. That can halve its permittivity."]}, "run_times": ["one phase's search with PET-MAD, and its r²SCAN+rVV10 relaxations in our DFT code, 6 runs (96 atoms): 225 to 1,233 s each on 8 vCPUs (AMD EPYC).", "r²SCAN+rVV10 relaxations and responses to fields and strains, for 3 phases, in our DFT code (96 atoms): 3,285 s on 16 vCPUs (AMD EPYC).", "the phases relaxed again in r²SCAN, in our DFT code, with steps from PET-MAD (96 atoms): 147 s on 8 vCPUs (AMD EPYC).", "r²SCAN relaxations and responses to fields and strains, for 3 phases, in our DFT code (96 atoms): 2,643 s on 16 vCPUs (Intel Xeon).", "the phases relaxed again in PBEsol, in our DFT code, with steps from PET-MAD (96 atoms): 130 s on 8 vCPUs (AMD EPYC).", "PBEsol relaxations and responses to fields and strains, for 3 phases, in our DFT code (96 atoms): 1,073 s on 16 vCPUs (AMD EPYC).", "the phases relaxed again in LDA, in our DFT code, with steps from PET-MAD (96 atoms): 123 s on 8 vCPUs (AMD EPYC).", "LDA relaxations and responses to fields and strains, for 3 phases, in our DFT code (96 atoms): 739 s on 16 vCPUs (AMD EPYC).", "HSE06 relaxations and responses to fields and strains, for 3 phases, in our DFT code (96 atoms): 343 s on one H200."]}